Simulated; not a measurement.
{"formula": "ZrMn6Si6", "space_group": "P6/mmm", "property": "magnetocrystalline anisotropy and orbital moments", "method": {"name": "r²SCAN with spin–orbit coupling, in the projected form, by second variation, summed by tetrahedra, without the spins' canting", "program": "dft", "known_error": "On 20 ferromagnetic metals in our tests, given their measured structures and orders, it had the measured easy direction for 16 and the anisotropy constant within a factor of two for 10, but another order can reverse its sign. r²SCAN has no unique form for spins that can tilt. On 60 random magnets with small cells, in the DFT code but with smearing, older PAW data and coarser k-meshes, the spin–orbit part in its multicollinear form, which we trust less, differed from the projected form's by a median of 21%, and had the other sign for 6."}, "notes": ["The anisotropy is for 0 K, and includes the dipolar energy. We haven't tested the orbital moments against measurements.", "An element's sites are numbered as they come in the structure.", "The remaining notes are on the crystal's structure and ground state.", "r²SCAN can give a metal moments that are too large, or that the real one lacks, and can choose the wrong order."], "structure": {"cell": {"a": 4.973, "c": 7.876}, "sites": [["Zr", "1a", 0, 0, 0], ["Mn", "6i", 0.5, 0, 0.2499], ["Si", "2c", "1/3", "2/3", 0], ["Si", "2d", "1/3", "2/3", 0.5], ["Si", "2e", 0, 0, 0.3458]], "relaxed_in": "r²SCAN", "starting_structure": "a calculated one, made by putting other elements into a structure from the Materials Project or the Crystallography Open Database and relaxing it with the learned potential PET-OMat"}, "values": {"anisotropy_constant_MJ_per_m3": 0.09, "anisotropy_energy_meV_per_magnetic_atom": 0.016, "easy_axis": "c", "direction_is_clear_of_the_k_point_error": true, "orbital_moments_μB": {"spins along c": {"Mn": 0.022}, "spins along a": {"Mn": 0.016}}}, "ground_state": {"method": "r²SCAN", "program": "dft", "energy_above_hull_meV_per_atom": 3, "magnetic_order": "antiferromagnetic"}, "notes_on_the_results": {"notes": ["In the calculated order, spins are parallel out to 2.49 Å, and opposed in half of the Mn–Mn pairs at 3.94 Å and in none at 4.31 Å. The real crystal's pattern can be another.", "Spin–orbit coupling is added to the collinear state by second variation. In r²SCAN the spin moments within atomic spheres are Mn ±2.22, Si2 ±0.12, Si3 ±0.11 μB.", "The easy axis is c. Spins at right angles to it, along a, cost 0.0158 meV per magnetic atom more, so K = 0.090 MJ/m³, to within about 0.007 from the k-points and how they are summed.", "In meV per magnetic atom, the energy along a less that along c is made of +0.110 from spin–orbit coupling in second variation with smearing, +0.001 from removing the smearing and −0.095 from the dipolar fields between the atoms (without a sample's shape). Half the change in each element's spin–orbit energy is Zr −0.001, Mn +0.113, Si −0.003. That splits what two elements cause together equally between them, and would add up to the first part if second order were exact.", "Orbital moments are means over a site's atoms, projected on orthogonalised (Löwdin) atomic orbitals, in second variation, and positive where parallel to the atom's spin.", "The dipolar part is summed over the spin density of the run without spin–orbit coupling. It leaves out each atom's field on itself, taking an atom to be all the points that lie nearest to it.", "In its projected form, r²SCAN sees the spin density only along the direction that is being tested, so a tilt of the spins away from that direction has no exchange field. Symmetry lets the spins cant when they lie along some of these directions. The projected form leaves out the energy of that canting, which can exceed the whole anisotropy, and reverse its sign.", "The finest k-mesh has 1,536 points. The directions' energies are summed on it by tetrahedra, which have no smearing but converge more slowly with the k-mesh. The density, the spin and orbital moments and the elements' shares have a Gaussian smearing of 0.1 eV. The PAW data and the cutoff, of 528 eV, are the defaults of the DFT code."]}, "run_times": {"this_property": ["r²SCAN single point (26 atoms, 192 k-points, spin-polarised): 17 s on 8 vCPUs (Intel Xeon).", "NumPy and SciPy, dipolar sum over the spin density: 10 s on 8 vCPUs (Intel Xeon).", "r²SCAN single point with force-theorem magnetic anisotropy, continued from the converged state (26 atoms, 192 k-points, 1,536-point k-mesh for the non-self-consistent bands, spin-polarised): 3.8 min on 8 vCPUs (Intel Xeon).", "Together these used 34 vCPU-minutes."]}}